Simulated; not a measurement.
{"material": "amorphous Cu₄₄Zr₂₉Ni₁₆B₁₁", "nominal_atomic_percent": {"B": 11.0, "Cu": 44.0, "Ni": 16.0, "Zr": 29.0}, "how_its_cells_were_made": "The learned potential PET-MAD-S 1.6 cooled 6 melts of about 100 atoms (starting temperature 3400 to 3700 K) at 92 to 100 K/ps, with its pressure corrected to DFT's, to 45% of their starting temperature, and then to 300 K in a few ps. VASP, in r²SCAN at one k-point, without spin, then relaxed each glass's atoms and volume at 0 K. So fast a quench leaves more disorder than a real glass has, and the composition may really crystallise or unmix.", "cell": "Number 1 of 6. One cell's values scatter about the glass's.", "atoms_in_the_cell": {"B": 11, "Cu": 43, "Ni": 16, "Zr": 28}, "structure": {"method": "A learned potential's quench, relaxed in r²SCAN by VASP.", "cubic_cell_side_angstrom": 11.1, "positions_angstrom": {"B": [[4.05, 10.84, 0.34], [9.24, 2.82, 5.79], [10.82, 4.45, 9.09], [6.1, 9.42, 4.1], [10.56, 4.01, 10.77], [1.6, 7.76, 9.66], [3.26, 6.93, 3.12], [10.52, 2.3, 0.48], [3.2, 6.46, 7.09], [6.82, 1.68, 2.13], [4.59, 9.7, 4.85]], "Cu": [[5.08, 7.45, 4.27], [7.7, 1.3, 5.3], [10.69, 1.75, 7.01], [3.26, 8.75, 10.7], [2.94, 8.44, 8.18], [3.85, 4.16, 9.75], [10.32, 8.04, 6.03], [7.41, 3.61, 6.51], [5.83, 0.67, 9.07], [8.78, 5.96, 3.53], [6.54, 5.58, 5.02], [1.34, 10.02, 9.61], [6.36, 3.19, 9.05], [1.01, 1.25, 2.28], [3.92, 2.07, 8.52], [2.0, 10.22, 1.09], [5.2, 7.2, 0.9], [9.03, 10.28, 5.41], [0.14, 6.3, 9.89], [5.07, 7.35, 6.74], [2.55, 5.99, 8.96], [1.45, 4.23, 10.28], [1.7, 5.39, 2.78], [9.04, 5.46, 5.78], [10.09, 1.25, 4.7], [7.62, 5.6, 1.41], [9.06, 9.42, 7.58], [0.73, 3.61, 1.49], [7.58, 10.2, 9.31], [5.73, 1.8, 6.73], [10.34, 11.07, 8.85], [9.79, 1.79, 2.36], [5.41, 9.42, 8.25], [9.79, 8.8, 1.62], [7.11, 5.77, 7.52], [9.33, 6.69, 7.98], [10.76, 10.47, 3.36], [0.05, 6.43, 4.44], [5.6, 9.47, 10.75], [7.29, 7.3, 10.86], [9.81, 3.97, 7.43], [10.49, 2.34, 9.44], [1.33, 1.77, 5.38]], "Ni": [[7.0, 3.37, 1.16], [3.5, 2.39, 5.91], [0.22, 8.38, 8.27], [5.72, 4.96, 11.02], [7.86, 9.83, 0.56], [3.16, 3.81, 0.99], [3.59, 10.86, 9.49], [5.28, 3.53, 4.72], [1.68, 0.93, 8.13], [7.24, 7.94, 8.47], [9.36, 3.85, 1.27], [3.52, 0.81, 1.94], [5.87, 0.05, 1.45], [0.67, 8.28, 0.22], [9.52, 8.34, 3.87], [6.37, 10.39, 5.95]], "Zr": [[3.76, 10.98, 6.84], [5.09, 5.14, 2.63], [4.24, 9.13, 2.36], [0.47, 10.34, 6.52], [8.04, 10.83, 2.99], [7.56, 7.99, 5.72], [9.46, 8.41, 10.04], [2.63, 8.23, 5.45], [7.82, 3.39, 3.67], [7.32, 7.99, 2.46], [2.4, 10.88, 4.04], [5.31, 0.86, 4.04], [2.88, 5.29, 5.05], [8.19, 1.3, 7.84], [2.69, 6.32, 0.6], [8.09, 1.41, 11.07], [8.39, 4.83, 9.89], [10.96, 3.77, 4.29], [5.08, 6.85, 9.36], [5.02, 2.21, 0.2], [2.98, 2.86, 3.33], [2.01, 1.57, 10.72], [1.69, 3.41, 7.64], [10.6, 10.96, 0.42], [10.43, 6.11, 1.41], [4.79, 4.45, 7.18], [0.65, 6.12, 7.1], [1.15, 8.21, 2.81]]}}, "density": {"method": "The volume that VASP's r²SCAN gave after the learned potential's quench.", "known_error": "Against 31 measured amorphous metals it was 3% high on average, and its root-mean-square error in a change was 9%.", "g_per_cm3": 7.7}, "resistivity": {"method": "Calculated by the Kubo–Greenwood formula, in r²SCAN without spin, by our plane-wave PAW DFT code, at 500 eV on a shifted 3×3×3 mesh. The formula's delta function is broadened to a half-width of 0.1 eV at 1/e of its height. The conductivity is averaged over the axes. The structure is VASP's relaxed one, with no thermal motion, so the temperature enters only by the Fermi function. Spin–orbit coupling, localisation beyond the cell, and a real sample's impurities, voids and surfaces are left out.", "known_error": "It narrowly missed our bar on 93 measured amorphous metals with under 40% of Mn, Fe and Co. It was about 10% low on average, and the root-mean-square error of the logarithm was 26% (32% among films), against 53% for one constant. By a split made afterwards, the 71 that are based on transition metals give 21% against 28%, with 83% of clearly different pairs in the right order, where our bar is 85%. All ten that measure over 300 µΩ cm came out at 0.4 to 0.7 of that. Only one of the 93 held nitrogen, and none was a boride or phosphide of an early transition metal.", "at_300_k_microohm_cm": 168.0, "at_other_broadenings_microohm_cm": {"0.05 eV": 192.0, "0.2 eV": 166.0, "0.4 eV": 167.0}, "notes_on_the_results": {"cautions": ["Among the checked alloys that were calculated at 100 to 200 µΩ cm, one constant did as well as this method (22%), so a small difference from another such alloy may not be real."]}}, "density_of_states": {"method": "Our sums over the same levels, in r²SCAN without spin, by our plane-wave PAW DFT code, each broadened by exp(−x²/s²) with s = 0.15 eV, and counting both spins.", "known_error": "It wasn't checked against measurements. A measured Sommerfeld coefficient is larger than the bare one, by the electrons' coupling to vibrations and spins.", "at_the_fermi_level_per_ev_and_atom": 0.57}, "run_times": ["r²SCAN ground state and Kubo–Greenwood sums in our DFT code (98 atoms): 217 s on 16 vCPUs (AMD EPYC)."]}